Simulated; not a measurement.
{"formula": "C9H10N4S2", "space_group": "P-1", "property": "point defect", "of": {"defect": "H vacancy", "site": ["H", "2i", 0.1328, 0.0578, 0.0004]}, "method": {"name": "r²SCAN+rVV10 supercell at one k-point, searched from several starting structures in PBEsol, corrected for its size, and set against HSE06's band edges", "program": "VASP 6.6.1, with our DFT code for the band edges and the permittivity, and pydefect 0.10.1 for the correction"}, "notes": ["The remaining notes are on the crystal's structure and ground state.", "In a crystal of molecules, the gap in r²SCAN+rVV10 was typically 35 to 45% narrower than by G₀W₀ in our tests."], "caution": "Some of these results are doubtful; see the notes after them.", "values": {"host_band_gap_eV": 4.21, "stable_charges": [0, -1], "further_charges_may_be_stable": true, "transition_levels": [{"charges": "0/-1", "above_valence_band_eV": 2.96, "below_conduction_band_eV": 1.24}], "formation_energy_with_fermi_level_at_valence_band_top_eV": {"0": 1.13, "-1": 4.09}, "formation_energy_with_fermi_level_in_mid_gap_eV": 1.13, "growth_for_these_energies": {"chemical_potentials_from_elements_at_0_K_eV": {"H": -0.48}, "in_equilibrium_with": ["the phases into which the crystal would decompose, in its place", "elemental C", "solid C₃H₆N₆", "solid (NH₄)₂S₅ from the Materials Project", "solid (NH₄)₂S from OQMD"]}, "unpaired_electrons": {"0": 1, "-1": 0}, "capture_of_a_carrier": {"charge_before": -1, "captures": "hole", "zero_phonon_line_eV": 2.96, "relaxation_energy_eV": 0.31, "mean_phonon_energy_meV": 105, "huang_rhys_factor": null, "classical_barrier_to_nonradiative_capture_eV": 5.74, "emission_peak_if_radiative_eV": 2.66, "emission_width_at_300_K_eV": 0.43}}, "structure": {"cell": {"a": 6.81, "b": 9.19, "c": 9.471, "alpha": 68.49, "beta": 72.32, "gamma": 73.67}, "sites": [["C", "2i", 0.0264, 0.176, 0.4811], ["C", "2i", 0.0875, 0.7186, 0.4414], ["C", "2i", 0.1881, 0.3624, 0.0768], ["C", "2i", 0.205, 0.0777, 0.0789], ["C", "2i", 0.2578, 0.2393, 0.0133], ["C", "2i", 0.2644, 0.1551, 0.607], ["C", "2i", 0.2729, 0.6456, 0.9447], ["C", "2i", 0.3871, 0.7151, 0.8038], ["C", "2i", 0.3945, 0.4344, 0.8433], ["H", "2i", 0.0308, 0.856, 0.5962], ["H", "2i", 0.0883, 0.3717, 0.1871], ["H", "2i", 0.0948, 0.063, 0.1918], ["H", "2i", 0.1328, 0.0578, 0.0004], ["H", "2i", 0.1859, 0.6993, 0.035], ["H", "2i", 0.2437, 0.6504, 0.4458], ["H", "2i", 0.3441, -0.0162, 0.0932], ["H", "2i", 0.4147, 0.8356, 0.7585], ["H", "2i", 0.4626, 0.1632, 0.7251], ["H", "2i", 0.4306, 0.958, 0.4016], ["N", "2i", 0.2241, 0.1044, 0.5072], ["N", "2i", 0.2768, 0.4875, 0.9667], ["N", "2i", 0.3879, 0.2851, 0.8668], ["N", "2i", 0.4437, 0.1064, 0.6566], ["S", "2i", 0.0573, 0.2968, 0.6726], ["S", "2i", 0.5057, 0.5845, 0.6939]], "relaxed_in": "r²SCAN+rVV10", "starting_structure": "a measured one from the Crystallography Open Database"}, "ground_state": {"method": "r²SCAN+rVV10", "program": "our DFT code", "energy_above_hull_meV_per_atom": 216, "magnetic_order": "none"}, "notes_on_the_results": {"notes": ["Charges from +3 to −1 were calculated, in a supercell of 100 atoms whose images lie 9.8 Å apart. There, at one mean-value k-point, away from Γ, VASP relaxed ten defect structures with PBEsol, and then, with r²SCAN+rVV10, the best at each charge that the defect held. A relaxation stops, often at its first step in the second functional, once it is predicted to gain under 4 meV more in the first or 8 meV in the second, and that gain is counted. One that runs out of steps may have up to 50 meV left. The size correction (after Kumagai and Oba) uses a static permittivity of 3.4 to 3.9 by axis. Of two sites it is on the one that is lowest at a charge of +1, by 0.02 eV in PBEsol. Its other charges were started only there, and on another site its levels may differ. Of the ten sites that H has, only three were calculated.", "Aligned by the mean electrostatic potential, HSE06's valence-band top lies 0.42 eV below r²SCAN+rVV10's, and its conduction-band bottom 0.42 eV above r²SCAN+rVV10's, whose gap is 3.37 eV with the supercell's settings. Unless it is said below, a deep level stays put while those edges move, so its depth changes by that edge's shift.", "It isn't clear whether one of its orbitals shifts with a band edge from r²SCAN to HSE06, which leaves its donor level (between 3.89 and 4.21 eV below the conduction-band bottom) unsettled.", "At a charge of +1, its nearest C (at first 1.10 Å away) moves about 0.6 Å outwards. At a charge of 0, with one unpaired electron and 70% of the atoms' spin on two C, its nearest C (at first 1.10 Å away) moves about 0.15 Å outwards. At a charge of −1, its nearest C (at first 1.10 Å away) moves about 0.1 Å inwards.", "By these energies the crystal can't form from H₂ and N₂ at 1000 K and 1 bar (−0.71 eV for H and −1.03 eV for N), so, of the growths that its competing phases allow, the one that needs the least of those gases is taken, whether or not it is the best. These energies put the crystal 216 meV per atom above its competing phases of other formulas, so it is taken as level with them, which narrows the chemical potentials' range or fixes them.", "At a charge of −1 the defect can capture a hole from the valence-band top, which frees 2.96 eV. The atoms then move, by 2.9 amu^½ Å in mass-weighted distance, and give 0.31 eV to phonons, so the emission peaks at 2.66 eV. Of that relaxation, 0.10 eV is the correction for the cell's size, mostly for the ions' polarisation beyond it. The motion and its forces are only those within the cell. By the forces that set off that motion, the phonons' mean energy is 105 meV, and so the Huang–Rhys factor is 2.9. That makes the band 0.42 eV wide at half its height in the cold, and 0.43 eV at 300 K. The two states' parabolas cross 5.7 eV up, which is the classical barrier to capture without light. Any error in HSE06's gap passes into these energies. Stiff modes rule the phonons' mean energy, and far softer ones the atoms' motion, so that Huang–Rhys factor can't be trusted. The hole is taken from its band's edge, though by this method it first traps itself in this crystal, by perhaps 0.22 eV, which would lower the zero-phonon line by as much. In our tests in GaN, this method's emission peaks were 0.15 to 0.9 eV too low.", "It didn't settle on every site, so a lower one may have been missed.", "The energy at a charge of +1 turns on whether one of its orbitals shifts with a band edge from r²SCAN to HSE06, so neither that nor its levels are settled. Whether a charge more positive than 0 is stable isn't known, since that turns on an energy that this method can't give.", "These numbers aren't settled, and are only for information. With the Fermi level at the valence-band top, the formation energy came out at 0.81 eV at a charge of +1. Counted from the valence-band top, the runs put the level (+1/0) at 0.32 eV.", "With the Fermi level less than 0.12 eV below the conduction-band bottom its energy is below zero, so it would form until it had pushed the Fermi level back. No growth is in equilibrium with so unstable a crystal. Its own atoms' chemical potentials are on average 0.22 eV higher than those that are used, and one element's may be many times that, which would shift the formation energies, but not the levels.", "HSE06 often makes so wide a gap too narrow, by a few tenths of an eV or, in the widest, by over 2 eV, so levels may lie further from one edge or both than is given, and one just inside the true gap may be missed. The edges' error also passes into the formation energies of charged states, and of those with a shallow or localised carrier."], "on_the_method": {"known_error": "This sort of defect wasn't checked systematically, but donors' levels deeper than 0.1 eV were 0.4 eV from measured ones on average, and anion vacancies' 0.6 eV; formation energies were 0.5 eV off for Schottky and Frenkel pairs, nearly all in halides, and a like calculation of neutral oxygen vacancies was 0.8 eV off."}}, "run_times": {"this_property": ["Our DFT code, r²SCAN single point, 2 runs (50 atoms): 9 s (24 k-points) and 13 s (80 k-points) on 16 vCPUs (AMD EPYC).", "Our DFT code, r²SCAN single point with band energies, 4 runs (50 atoms): from 9 s (45 k-points, bands at 4 k-points) to 25 s (24 k-points, bands at 93 k-points) on 16 vCPUs (AMD EPYC), summing to 61 s.", "Our DFT code, HSE06 single point with band energies (50 atoms, 12 k-points, bands at 3 k-points): 2.4 min on 16 vCPUs (AMD EPYC).", "Our DFT code, r²SCAN DFPT Γ-point phonons, permittivity and Born charges with their ground state (50 atoms, 24 k-points, further k-points of its own for the field's response): 99 s on 16 vCPUs (AMD EPYC).", "pydefect, finite-size charge corrections, 9 runs: 2 to 3 s each on 4 vCPUs, summing to 21 s.", "Its runs, timed or not, include those on the perfect crystal, and any on an element, but not those behind its hull of competing phases."]}}